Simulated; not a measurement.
{"formula": "GaAs", "space_group": "F-43m", "property": "sound speeds, the Debye temperature, and rough estimates of the thermal conductivity", "method": {"name": "Christoffel's equation for sound, starting from the crystal as relaxed in vdW-DF-cx", "program": "VASP 6.6.1", "run_in": "vdW-DF-cx", "by_quantity": ["Debye temperature, longitudinal speed of sound, transverse speed of sound: vdW-DF-cx, from the elastic constants"], "in_general": "The elastic constants, from strained cells in the ground state's own method, give the speeds and the Debye temperature. Cahill's model gives the conductivity of a glass, and Slack's formula a rough one for the crystal, with no scattering calculated and the anharmonicity guessed from Poisson's ratio. In our test on 51 measured crystals, with r²SCAN's elastic constants, Slack's was typically off by a factor of 2.6, either way. The ground state's own program gives the stresses. Our own scripts fit the elastic constants to them, and apply the published formulas."}, "structure": {"cell": {"a": 5.673}, "sites": [["Ga", "4a", 0, 0, 0], ["As", "4c", 0.25, 0.25, 0.25]], "relaxed_in": "vdW-DF-cx", "starting_structure": "a measured one from the Crystallography Open Database"}, "values": {"longitudinal_sound_speed_of_a_polycrystal_in_km/s": 4.85, "shear_sound_speed_of_a_polycrystal_in_km/s": 2.84, "Debye_mean_of_the_sound_speeds_in_km/s": 3.12, "highest_sound_speed_in_any_direction_in_km/s": 5.16, "lowest_sound_speed_in_any_direction_in_km/s": 2.35, "acoustic_impedance_of_a_polycrystal_in_MRayl": 25.5, "Debye_temperature_from_the_elastic_constants_in_K": 328, "least_lattice_thermal_conductivity_at_300_K_by_Cahill's_model_in_W/(m_K)": 0.68, "lattice_thermal_conductivity_at_300_K_by_Slack's_formula_in_W/(m_K)": 23.2}, "notes_on_the_results": {"notes": ["Sound, from the elastic constants by VASP's vdW-DF-cx: in a polycrystal 4.85 km/s lengthwise and 2.84 in shear, from a bulk modulus of 67.1 GPa, a shear modulus of 42.4 GPa and a density of 5.26 g/cm³. Its acoustic impedance is 25.5 MRayl.", "The three waves' speeds in km/s are 4.49, 3.22 and 3.22 along a. Over all directions they range from 2.35 to 5.16.", "Debye temperature: 328 K, from a mean speed of 3.12 km/s, which is over the single crystal's directions and weights the slowest waves most.", "Cahill's model gives 0.68 W/(m K) at 300 K for the conductivity that its lattice would have as a glass, which is roughly the least that it could have.", "Slack's formula gives 23 W/(m K) at 300 K, for 2 atoms in the primitive cell and a Grüneisen parameter of 1.45, which is only guessed from Poisson's ratio, 0.24. No scattering of phonons was calculated."]}, "run_times": {"this_calculation": ["The learned potential PET-OMat, finite-difference Hessian to precondition DFT's relaxation, 2 runs (2 atoms): 9 to 10 s each on 4 vCPUs (AMD EPYC).", "VASP, vdW-DF-cx relaxation in a fixed cell for the elastic constants, 2 runs (2 atoms, 20×20×20 k-mesh): 3.3 min (2 steps) and 3.6 min (3 steps) on 16 vCPUs (AMD EPYC).", "Together these used 1.9 vCPU-hours."]}}